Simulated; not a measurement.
{"formula": "ScZrTi2Bi2", "space_group": "I4mm", "property": "magnetic moments under pressure", "method": {"name": "r²SCAN, from cells of slightly less and more volume with the shape and atoms relaxed, at 0 K", "program": "dft", "known_error": "In our tests of r²SCAN on three strongly magnetic metals, the net moment's fall with pressure was within 12% of the measured one in two of them, but three times too small in YFe₂, and in 29 crystals whose d ln m/d ln V was 1 or more, another meta-GGA found no magnetic order in half, and typically differed by a factor of two in the rest."}, "notes": ["The values leave out spin–orbit coupling.", "The remaining notes are on the crystal's structure and ground state.", "r²SCAN can give a metal moments that are too large, or that the real one lacks, and can choose the wrong order."], "caution": "Some of these results are doubtful; see the notes after them.", "structure": {"cell": {"a": 4.122, "c": 15.632}, "sites": [["Sc", "2a", 0, 0, 0], ["Zr", "2a", 0, 0, 0.3449], ["Ti", "4b", 0, 0.5, 0.1744], ["Bi", "2a", 0, 0, 0.5386], ["Bi", "2a", 0, 0, 0.8089]], "relaxed_in": "r²SCAN", "starting_structure": "a calculated one from the Open Quantum Materials Database"}, "values": {"log_moment_slope_with_log_volume": 2.34, "hydrostatic_bulk_modulus_GPa": 90.7}, "ground_state": {"method": "r²SCAN", "program": "dft", "energy_above_hull_meV_per_atom": 55, "magnetic_order": "antiferromagnetic"}, "notes_on_the_results": {"notes": ["With 2% less and more volume (steps of 0.02 in ln V), and the shape and atoms relaxed, in the same magnetic order, the pressure changes by +1.92 and −1.71 GPa, which is a bulk modulus of 90.7 GPa. Each 1% of volume changes a by 0.42% and c by 0.15%.", "The integral of the spin density's size, which is 0.40 μB per atom, changes by −4.14% when squeezed and by +5.23% when stretched, so d ln m/d ln V is 2.34.", "Its elastic constants didn't settle whether the structure is mechanically stable, and these results are for it with its symmetry kept.", "The remaining notes are on the crystal's structure and ground state.", "In its magnetic order, a distortion shifts atoms by up to 0.03 Å, which is averaged out in the structure that is given."]}, "run_times": {"this_property": ["r²SCAN relaxation in a fixed cell, 8 runs (24 atoms, 288 k-points, spin-polarised): from 2.6 min (2 steps) to 5.8 min (5 steps) on 16 vCPUs, summing to 32 min."]}}